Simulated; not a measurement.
{"formula": "Ca5ZnO6", "space_group": "C2/m", "property": "point defect", "of": {"defect": "Ca on Zn's site"}, "method": {"name": "r²SCAN supercell at one k-point, searched from several starting structures in PBEsol, relaxed in VASP, given its energies by single points in our DFT code, corrected for its size, and set against HSE06's band edges", "program": "VASP 6.6.1 for the supercells' structures, with our DFT code for their energies, our DFT code for the band edges and the permittivity, and pydefect 0.10.1 for the correction", "known_error": "This sort of defect wasn't checked systematically, but donors' levels deeper than 0.1 eV were 0.4 eV from measured ones on average, and anion vacancies' 0.6 eV; formation energies were 0.5 eV off for Schottky and Frenkel pairs, nearly all in halides, and a like calculation of neutral oxygen vacancies was 0.8 eV off. All those tests but the oxygen vacancies' had VASP's energies for the supercells, and not our DFT code's. The cells weren't relaxed again in our DFT code, which would usually change the energies only slightly."}, "notes": ["Charges from +2 to −2 were calculated, in a supercell of 72 atoms whose images lie 10.0 Å apart. There, at one mean-value k-point, away from Γ, VASP relaxed 15 defect structures with PBEsol, and then, with r²SCAN, the best at each charge that the defect held. A relaxation stops, often at its first step in the second functional, once it is predicted to gain under 4 meV more in the first or 8 meV in the second, and that gain is counted. One that runs out of steps may have up to 50 meV left. The size correction (after Kumagai and Oba) uses a static permittivity of 27 to 72 by axis.", "An electron that might trap itself beside it wasn't sought. This Ca has its usual valence at a charge of 0, so at −2 the last electrons may be trapped on the host's atoms beside it. Only the nearest neighbours are listed, so longer bonds may be left out. HSE06 often makes so wide a gap too narrow, by a few tenths of an eV or, in the widest, by over 2 eV, so levels may lie further from one edge or both than is given, and one just inside the true gap may be missed. The edges' error also passes into the formation energies of charged states, and of those with a shallow or localised carrier.", "The remaining notes are on the crystal's structure and ground state.", "The gap in r²SCAN is typically 20 to 30% too narrow, by our tests."], "caution": "Some of these results are doubtful; see the notes after them.", "structure": {"cell": {"a": 5.769, "b": 10.009, "c": 5.758, "beta": 109.37}, "sites": [["Ca", "2a", 0, 0, 0], ["Ca", "4g", 0, 0.3361, 0], ["Ca", "4h", 0, 0.1672, 0.5], ["Zn", "2d", 0, 0.5, 0.5], ["O", "4i", 0.2589, 0, 0.7417], ["O", "8j", 0.2444, 0.3381, 0.7465]], "relaxed_in": "r²SCAN", "starting_structure": "a calculated one from the Alexandria database"}, "values": {"host_band_gap_eV": 5.14, "stable_charges": [0], "further_charges_may_be_stable": true, "transition_levels": [], "formation_energy_with_fermi_level_at_valence_band_top_eV": {"0": -0.58}, "formation_energy_with_fermi_level_in_mid_gap_eV": -0.58, "growth_for_these_energies": {"favours_the_defect": "most", "chemical_potentials_from_elements_at_0_K_eV": {"Ca": -3.17, "Zn": 0.0}, "in_equilibrium_with": ["the phases into which the crystal would decompose, in its place", "solid CaO from the Materials Project", "solid ZnO from the Materials Project"]}}, "ground_state": {"method": "r²SCAN", "program": "our DFT code", "energy_above_hull_meV_per_atom": 58, "magnetic_order": "none"}, "notes_on_the_results": {"notes": ["Its formation energy is below zero at every Fermi level, so either the crystal takes up this defect in bulk, or a competing phase that would limit it isn't listed.", "Aligned by the mean electrostatic potential, HSE06's valence-band top lies 0.73 eV below r²SCAN's, and its conduction-band bottom 0.24 eV above r²SCAN's, whose gap is 4.17 eV with the supercell's settings. Unless it is said below, a deep level stays put while those edges move, so its depth changes by that edge's shift.", "The formation energies and levels are from single points in our DFT code with r²SCAN, at the same k-point, on the structures that VASP relaxed: the perfect cell's and the defect's at charges of +2, 0, −1 and −2, and also as the trapped hole distorts it. The elements' energies are our DFT code's too, as the chemical potentials are. The structures, the spins, the orbitals that decide which states count and the relaxation that follows a capture are VASP's. So are r²SCAN's own gap and band edges above, and the energy by which the perfect crystal traps a carrier, which therefore compares only roughly with the energies here.", "At a charge of 0, it has 6 O at 2.37 Å, where Zn had 6 O at 2.27 to 2.30 Å. At a charge of −2, it has 6 O at 2.37 Å, where Zn had 6 O at 2.27 to 2.30 Å. At a charge of +1 the defect has the localised hole. 55% of its orbital is on one O, with 9% on one Zn nearby. The O's bond to Zn, of 2.28 Å, lengthens by 0.19 Å, and its 5 bonds to Ca, of 2.35 to 2.42 Å, lengthen by 0.05 Å.", "These energies put the crystal 58 meV per atom above its competing phases of other formulas, so it is taken as level with them, which narrows the chemical potentials' range or fixes them.", "The following capture's numbers are only for information, and aren't settled, since the energy of one of its two charges isn't. At a charge of +1 the defect can capture an electron from the conduction-band bottom, which frees 4.55 eV. The atoms then move, by 1.8 amu^½ Å in mass-weighted distance, and give 0.82 eV to phonons, so the emission peaks at 3.73 eV. Of that relaxation, 0.43 eV is the correction for the cell's size, mostly for the ions' polarisation beyond it. The motion and its forces are only those within the cell. By the forces that set off that motion, the phonons' mean energy is 53 meV, and so the Huang–Rhys factor is 15. That makes the band 0.49 eV wide at half its height in the cold, and 0.56 eV at 300 K. The two states' parabolas cross 4.2 eV up, which is the classical barrier to capture without light. Any error in HSE06's gap passes into these energies.", "At a charge of −2, but for the move of the conduction-band bottom to HSE06's, electrons are bound hardly more deeply than in the perfect crystal, if at all, and may lie on the host. So that charge isn't counted. A hole traps itself beside it by 0.58 eV, and in the perfect crystal by 0.58 eV, both by VASP, so the defect hardly binds it, and the energy and levels at a charge of +1 aren't counted. Whether a charge more negative than 0 is stable isn't known, since that turns on an energy that this method can't give.", "These numbers aren't settled, and are only for information. With the Fermi level at the valence-band top, the formation energy came out at 0.28 eV at a charge of +2, −1.17 eV at +1, 4.61 eV at −1 and 9.18 eV at −2. A localised carrier's energy is from an orbital of the distorted cell without it, and moves with its band edge from r²SCAN to HSE06. Counted from the valence-band top, the runs put the level (+1/0) at 0.59 eV and the level (0/−2) at 4.88 eV.", "O₂ is taken as no richer than at 1000 K and 1 bar, and all else is at 0 K. No growth is in equilibrium with so unstable a crystal. Its own atoms' chemical potentials are on average 0.06 eV higher than those that are used, and one element's may be many times that, which would shift the formation energies, but not the levels."]}, "run_times": {"this_property": ["Our DFT code, r²SCAN single point, 7 runs: from 4 s (12 atoms, 4×4×4 k-mesh) to 55 s (72 atoms, 1 k-point, spin-polarised, charged cell) on 4 vCPUs, summing to 3.9 min.", "Our DFT code, HSE06 single point with band energies (12 atoms, 36 k-points, bands at 4 k-points): 48 s on 16 vCPUs (AMD EPYC).", "Our DFT code, r²SCAN single point with band energies (12 atoms, 5×5×5 k-mesh, bands at 4 k-points): 12 s on 4 vCPUs (AMD EPYC).", "Our DFT code, r²SCAN DFPT Γ-point phonons, permittivity and Born charges with their ground state (12 atoms, 4×4×4 k-mesh, further k-points of its own for the field's response): 31 s on 16 vCPUs (AMD EPYC).", "pydefect, finite-size charge corrections, 19 runs: 2 to 4 s each on 4 vCPUs, summing to 43 s.", "Our DFT code, r²SCAN single point with band energies (12 atoms, 5×5×5 k-mesh, bands at 16 k-points): 22 s on 4 vCPUs (Intel Xeon).", "Its runs, timed or not, include those on the perfect crystal, and any on an element, but not those behind its hull of competing phases."]}}